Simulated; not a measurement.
{"film": "amorphous In–Sn–Zn oxide (In:Sn:Zn = 3:1:2)", "defect": "one H in an oxygen vacancy", "series": "Single H atoms in oxygen vacancies in amorphous In–Sn–Zn oxide (In:Sn:Zn = 3:1:2), from site to site", "method": "Plane-wave PAW DFT in our DFT code, at the one k-point (¼, ¼, ¼) and at the film's own fixed lattice. r²SCAN found the structures, with the middle of a smooth cutoff at 330 eV in the searches and then at 540 eV. HSE06, DD-PBE0 and HISS are single points at those structures, at 510 eV. DD-PBE0 has 1/ε∞ = 0.251 of exact exchange, by the film's calculated ε∞, and HISS is a double range-separated hybrid. An even number of electrons was relaxed without spin, and then tested for a lower magnetic state in r²SCAN, but in the hybrids only at saddles with a narrow gap. \"HSE06, relaxed\" is no single point, but has each structure converged again in HSE06. At each charge DFT relaxed starting structures about the site, and for a full shell that stayed there a learned potential proposed more. The lowest form at the site was taken, which needn't be the lowest in the cell. Where hops were searched, it then settled, step by step, into any lower minimum that it reaches with its electrons kept, either over less than 0.2 eV or, if that minimum is no hop away, by a way no higher than its lowest hop. Values are for the settled form unless they say otherwise. Only forms with the H on metal were searched, and a hydroxyl beside trapped electrons may lie lower, as one did by 1.1 eV in r²SCAN in a cell of amorphous SnO₂. Further electrons count as the defect's if a metal within 4.2 Å of the H has a good share of them, so their trap may be a new bond beside it. Some starts at −1 moved metals, an O or the H by 1 to 3 Å to make room for one, and how fast such a form arises is unknown. The learned potential followed up only the first round of those starts, and only where that gave a new or lower form. A formation energy has the Fermi level at the conduction edge, counts O from ½O₂ and H from ½H₂ at rest, and has Kumagai and Oba's correction for a charge's images. A level (q/q′) is the Fermi level at which those charges tie. Levels are counted from the same method's conduction edge in the perfect cell, with its atoms at rest, so a negative one is in the gap and a positive one in the band. That edge is at Γ, from a 2×2×2 mesh. Electrons that spread over more than a quarter of the atoms are the band's, and give no value. Atoms' shares and charges, lengths and harmonic wavenumbers are r²SCAN's. A free energy adds the ideal gas and three modes for each atom that comes or goes, and no other change in the film's vibrations or edges. To see whether the glass itself had relaxed, each full shell's form was undone, with any missing O put back in the best of up to 25 holes. A form one hop away wasn't, and may include such a gain. It's the end of one of the lowest few hops, and others may end lower. A metal counts as bonded to O and to H within 2.65 and 2.45 Å for In, 2.6 and 2.35 Å for Sn and 2.5 and 2.25 Å for Zn. A bond to O is broken or made if it passes that by 0.15 Å on both sides. Coordinates are in Å from the O, the vacant site, the H or the middle of two H.", "film's_making": "The film is modelled by 6 cubic and periodic cells of 145 atoms, with no surface and no hydrogen of their own. They're fully oxidised (In at +3, Sn at +4, Zn at +2), so no cation dopes them, and they have no carriers. A learned potential cooled each from a melt, at 30 K/ps from 1,900 to 700 K, at no pressure. Its cations began mixed at random, and cells so small can't show whether they would separate. r²SCAN relaxed the cells to zero pressure, though a cube keeps a shear stress, mostly of 1 to 2 GPa, and aged them: it put a vacancy (neutral, and +2) or a proton at each O, or a hydride beside each metal atom, relaxed, undid that and relaxed again, and kept forms that were over 0.04 eV lower with no O–O or metal–metal bond. A wider search can still find lower ones. A sputtered or ALD film isn't made so, and its structure may differ.", "known_errors": "A random sample of defects was repeated, across some tens of amorphous oxides of In or Sn with various other cations. At the same structures, 34 r²SCAN levels differed in VASP by 0.03 eV, and 70 formation energies by 0.05 (root mean squares; 2 and 4% of the gap). From each method's conduction edge, 136 levels lay on average 0.53 eV higher in r²SCAN than in the RPA with G₀W₀'s edge, and 0.38 higher in HSE06 (20 and 14% of G₀W₀'s gap). DD-PBE0's and HISS's differed from the RPA's by 2 and 4% of it (root mean squares), though their gaps are 19 and 23% wider. None of those was a one-electron level, or that of a hydroxyl's own search. The following tests are of the same methods in amorphous In–Ga–Zn oxides, and not in this film. At 34 sites r²SCAN's search was repeated with twice the effort and another seed. Of their 60 forms, 49 kept their energy within 0.05 eV. Seven came out lower, by up to 0.4 eV (about 30% of r²SCAN's gap), and four higher, by up to 0.75. Forms in five compositions were relaxed again in cells eight times as large, in r²SCAN at the lower cutoff and with no new search. Some bare vacancies then gave their electrons to the band, and fell by 0.4 to 1.5 eV (30% of r²SCAN's gap or more), so the small cell can hold forms that a film wouldn't. They were all three neutral ones whose filled level lay within 0.3 eV of the conduction edge, three of 13 from there to 0.7, and seven of nine at +1 within 0.6, but none of 13 deeper forms. With electrons kept at the defect, 39 levels moved by 0.05 eV (root mean square; 4% of that gap), and 81 formation energies by 0.06, but 20 others, in which more than five atoms move over 0.5 Å, by 0.18 (15%). Those tests were made before starts that rearrange the film were added at −1. With about twice the starts, that form's energy then stayed within 0.05 eV at 11 of 16 sites, fell at two, by up to 0.7 eV (about half of r²SCAN's gap), and rose at three, by up to 0.5. In cells eight times as large, 20 forms with two electrons trapped beside one H were relaxed again too. Five of the nine whose filled level lay over r²SCAN's conduction edge or within 0.3 eV of it gave them to the band, but none of 11 deeper ones. With their electrons kept, their levels moved by 0.05 eV (root mean square; 3% of r²SCAN's gap).", "lab_check": "Nothing that this method gives for defects in this film has been checked against measurements. Against six measured amorphous oxides with Sn or Mg, HSE06's gaps were on average 31% too narrow, and HISS's and DD-PBE0's 12 and 15% off (root mean squares). What follows is of the same method in oxides of In, Ga and Zn alone. We found no measured thermodynamic level or formation energy of this defect in an amorphous film, so those and their trends with composition are unchecked. In crystalline ZnO, r²SCAN makes H on an O site a shallow donor, as is observed. Five of hydrogen's harmonic wavenumbers in crystalline ZnO and In₂O₃ were 5.3% from measured ones in r²SCAN (root mean square, with the stretches' anharmonicity taken out), which just misses our bar of 5%. This defect's two were 8% low and 5% high. HSE06's gap of amorphous InGaZnO₄ is 21% under measured ones, and DD-PBE0's and HISS's are 8 to 9% over.", "cell": {"atoms": "In30 Sn10 Zn20 O85", "side_Å": 12.25, "film's_density_g/cm³": 6.55}, "site": "cell 4, site 136 (InSn2), an O that was chosen at random, apart from its cell's others", "that_O_in_the_perfect_film": {"its_metals_(and_how_many_O_each_has)": "Sn at 2.05 Å (6 O), Sn at 2.08 Å (5 O), In at 2.21 Å (6 O)", "Bader_charge_e": -1.29, "electron's_potential_energy_over_the_mean_at_O_eV": 0.08, "atoms_within_3.5_Å_xyz": "O 0.00 0.00 0.00; Sn -0.54 0.06 -1.98; Sn -0.82 0.87 1.70; In 0.58 -1.98 0.79; O -0.03 -0.83 2.48; O -2.34 -0.49 -1.47; O 1.76 2.22 -0.59; O 1.33 0.07 -2.68; O -0.89 2.76 0.92; O -1.42 -2.58 0.83; O -2.68 0.17 1.51; O -0.77 2.08 -2.15; O -0.53 -2.32 -1.96; O 2.08 -2.15 -0.82; Sn 0.10 3.32 -0.84"}, "cell's_gap_eV": {"r²SCAN": 1.01, "HSE06": 2.08, "DD-PBE0": 2.78, "HISS": 2.96, "HSE06, relaxed": 2.17}, "calculated_static_permittivity_in_the_correction": 14.7, "charges": [{"charge": "+1", "starting_structures": "28", "hydrogen_is": "H on metal", "hydrogen": [{"nearest_O_Å": 2.549, "its_metals": "Sn at 1.89 Å (5 O), Sn at 2.19 Å (4 O)", "Bader_charge_e": -0.47}], "from_the_chosen_site_Å": 0.33, "film's_change": {"furthest_move": "O by 0.60 Å", "move_over_0.5_Å": "1 O"}, "atoms_within_3.5_Å_xyz": "H 0.00 0.00 0.00; Sn -0.41 -0.12 -1.84; Sn -0.66 0.75 1.95; O 0.56 -0.77 2.36; O -2.19 -0.68 -1.25; O 1.86 1.95 -0.35; In 0.78 -2.44 1.07; O -0.65 1.91 -1.97; O -0.71 2.56 1.10; O 1.47 -0.13 -2.48; O -2.46 -0.05 1.69; O -0.38 -2.51 -1.77; O -1.26 -2.69 1.04; O 2.18 -2.31 -0.57; Sn 0.26 3.15 -0.69", "H's_wavenumbers_cm⁻¹": [1319, 789, 663], "formation_energy_eV": {"r²SCAN": 2.79, "HSE06": 2.75, "DD-PBE0": 3.07, "HISS": 3.36, "HSE06, relaxed": 2.78}, "of_which_the_images'_correction_in_r²SCAN_eV": 0.09, "to_add_for_a_free_energy_eV": {"for its H, against 0.05 bar of H₂": {"100 °C": 0.29, "250 °C": 0.41}, "note": "Those two gases can't be in equilibrium together. In H₂, water sets a far lower potential for O, which wasn't calculated."}}, {"charge": "0", "starting_structures": "8, of which 5 gave electrons to the conduction band", "hydrogen_is": "H on metal", "hydrogen": [{"nearest_O_Å": 2.675, "its_metals": "Sn at 1.86 Å (5 O), In at 2.36 Å (5 O)", "Bader_charge_e": -0.49}], "trapped_electrons": {"of_the_highest_filled_level": "Sn with 4 O has 20% (and gains 0.47 e), In with 5 O has 7% (and gains 0.06 e)", "closest_of_those_metals": "Sn–In at 3.35 Å, against 4.36 in the perfect film"}, "from_the_chosen_site_Å": 0.29, "film's_change": {"furthest_move": "In by 1.25 Å", "move_over_0.5_Å": "3 In, 3 Zn and 1 O", "bonds_broken": "3 In–O and 2 Zn–O", "bonds_made": "4 In–O and 2 Zn–O"}, "trapped_electrons'_Kohn–Sham_level_eV": {"r²SCAN": 0.19, "HSE06": -0.24, "DD-PBE0": -0.89, "HISS": -0.75, "HSE06, relaxed": -0.3}, "formation_energy_eV": {"r²SCAN": 4.19, "HSE06": 4.02, "DD-PBE0": 4.05, "HISS": 4.46, "HSE06, relaxed": 4.0}}, {"charge": "−1", "starting_structures": "83, of which 58 gave electrons to the conduction band", "hydrogen_is": "H on metal", "hydrogen": [{"nearest_O_Å": 2.685, "its_metals": "Sn at 1.82 Å (5 O), In at 2.24 Å (5 O)", "Bader_charge_e": -0.48}], "trapped_electrons": {"of_the_highest_filled_level": "Sn with 4 O has 21% (and gains 0.82 e), In with 5 O has 9% (and gains 0.17 e)", "closest_of_those_metals": "Sn–In at 3.02 Å, against 4.36 in the perfect film"}, "from_the_chosen_site_Å": 0.45, "film's_change": {"furthest_move": "In by 1.41 Å", "move_over_0.5_Å": "3 In, 3 Zn and 1 O", "bonds_broken": "2 In–O and 2 Zn–O", "bonds_made": "4 In–O and 2 Zn–O"}, "atoms_within_3.5_Å_xyz": "H 0.00 0.00 0.00; Sn -0.57 0.23 -1.72; In 0.46 -1.85 1.17; Sn -0.63 1.27 2.21; O -2.42 -0.18 -1.14; O 1.97 -1.82 -0.41; O 1.35 0.35 -2.35; O -0.70 -2.01 -1.72; O -0.17 -0.76 2.87; O -0.75 2.30 -1.73; O -1.60 -2.23 1.18; O -2.50 0.53 1.82; O 1.80 2.60 -0.16; Sn -2.44 -2.32 -0.66", "H's_wavenumbers_cm⁻¹": [1454, 773, 716], "trapped_electrons'_Kohn–Sham_level_eV": {"r²SCAN": 0.1, "HSE06": -0.41, "DD-PBE0": -1.06, "HISS": -0.9, "HSE06, relaxed": -0.52}, "formation_energy_eV": {"r²SCAN": 4.62, "HSE06": 4.25, "DD-PBE0": 3.97, "HISS": 4.37, "HSE06, relaxed": 4.19}, "of_which_the_images'_correction_in_r²SCAN_eV": 0.08, "to_add_for_a_free_energy_eV": {"note": "Those two gases can't be in equilibrium together. In H₂, water sets a far lower potential for O, which wasn't calculated."}}], "level_(+1/−1)_from_the_conduction_edge_eV": {"r²SCAN": 0.91, "HSE06": 0.75, "DD-PBE0": 0.45, "HISS": 0.5, "HSE06, relaxed": 0.7}, "stable_charge_at_the_conduction_edge,_before_any_hop": {"r²SCAN": "+1", "HSE06": "+1", "DD-PBE0": "+1", "HISS": "+1", "HSE06, relaxed": "+1"}, "those_methods_agree_on_it": true, "formation_energy_of_this_site's_vacancy_with_no_H,_before_any_settling_elsewhere,_by_charge_eV": {"+2": {"r²SCAN": 2.49, "HSE06": 2.58, "DD-PBE0": 3.21, "HISS": 3.68, "HSE06, relaxed": 2.66}, "0": {"r²SCAN": 3.5, "HSE06": 3.21, "DD-PBE0": 3.23, "HISS": 3.59, "HSE06, relaxed": 3.22}}, "energy_of_filling_it_from_H₂,_for_each_H,_with_electrons_at_the_conduction_edge_eV": {"from charge 0 to +1": {"r²SCAN": -0.7, "HSE06": -0.46, "DD-PBE0": -0.16, "HISS": -0.22, "HSE06, relaxed": -0.43}, "from charge +2 to +1": {"r²SCAN": 0.3, "HSE06": 0.17, "DD-PBE0": -0.15, "HISS": -0.32, "HSE06, relaxed": 0.13}}, "notes": ["At charge 0, in r²SCAN, HSE06 and relaxed HSE06, the highest filled level lies over the conduction edge or within 0.6 eV of it, so in a larger cell the band may take its electrons.", "At charge −1, in r²SCAN, the highest filled level lies over the conduction edge or within 0.3 eV of it, so in a larger cell the band may take its electrons.", "At charge −1, the film doesn't go back once the defect is undone, but in r²SCAN stays 0.42 eV over where it began."], "note_on_the_runs": "A run of rough relaxations has up to four, with the time of all and the steps of the longest.", "run_times": ["rough r²SCAN relaxations of a search, in our DFT code, 47 runs (145 atoms): 50 to 1,307 s each on 4 vCPUs (AMD EPYC, Intel Xeon).", "relaxations with a learned potential, and not DFT, 2 runs (145 atoms): 6 to 7 s each on one shared H100.", "r²SCAN relaxation and single point, in our DFT code, 5 runs (145 atoms): 116 to 936 s each on 8 vCPUs (AMD EPYC, Intel Xeon).", "single points in HSE06, DD-PBE0, HISS, with the search for lower states, in our DFT code, 4 runs (145 atoms): 36 to 119 s each on one H100.", "HSE06 relaxation and single point, in our DFT code, 4 runs (145 atoms): 21 to 50 s each on one H100.", "r²SCAN force constants by finite differences, in our DFT code, 3 runs (145 atoms): 161 to 684 s each on 8 vCPUs (AMD EPYC, Intel Xeon).", "the molecule O₂ in each method, in our DFT code (2 atoms): 559 s on 8 vCPUs (Intel Xeon).", "the molecule H₂ in each method, in our DFT code (2 atoms): 128 s on 8 vCPUs (AMD EPYC).", "single points in r²SCAN, HSE06, DD-PBE0, HISS, with the search for lower states, in our DFT code (145 atoms): 108 s on one H100.", "single points in HSE06, with the search for lower states, in our DFT code (145 atoms): 38 s on one H100."]}